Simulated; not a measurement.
{"formula": "NiNb2O6", "space_group": "C2/m", "property": "Bader charges", "method": {"name": "r²SCAN+U (U = 2.4 eV on Ni), with Bader's analysis of the density", "program": "our DFT code", "known_error": "In our tests on over 100 crystals, our DFT code's and VASP's mean charges of an element differed by 0.01 e in the median, and by about 0.3 e at most, in perchlorates, where our DFT code's match a calculation with all the electrons."}, "notes": ["Sites are numbered by element in the order of the structure's list, and are given only where an element's atoms differ by 0.05 e or more.", "A Bader charge is not an oxidation state: in a salt it's usually smaller, and in an alloy it also counts how the atoms share the space.", "Our own script averages the atoms' charges, and gives any maximum of the density on a bond between two like atoms of a non-metal or metalloid to those atoms.", "The remaining notes are on the crystal's structure and ground state.", "In our tests on oxides of divalent Mn or Ni, the gap in r²SCAN with a U was mostly too narrow, by up to 1.8 eV.", "r²SCAN+U can choose the wrong magnetic order, or give one to a crystal that really has none."], "structure": {"cell": {"a": 9.07, "b": 6.591, "c": 7.371, "beta": 112.35}, "sites": [["Ni", "4i", 0.3407, 0, 0.8377], ["Nb", "2a", 0, 0, 0], ["Nb", "2c", 0, 0, 0.5], ["Nb", "4i", 0.3457, 0, 0.3155], ["O", "4g", 0, 0.2908, 0], ["O", "4i", 0.1057, 0, 0.3011], ["O", "4i", 0.2332, 0, 0.0396], ["O", "4i", 0.4327, 0, 0.6236], ["O", "8j", 0.1571, 0.2003, 0.6593]], "relaxed_in": "r²SCAN+U (U = 2.4 eV on Ni)", "starting_structure": "a calculated one from the Materials Project"}, "values": {"mean_charges_e": {"Ni": 1.4, "Nb": 2.89, "O": -1.2}, "charges_of_unlike_sites_e": {"Nb1": 2.87, "Nb2": 2.93, "Nb3": 2.87, "O1": -1.19, "O2": -1.24, "O3": -1.17, "O4": -1.17, "O5": -1.2}, "mean_basin_volumes_Å3": {"Ni": 8.8, "Nb": 9.0, "O": 12.5}}, "ground_state": {"method": "r²SCAN+U", "program": "our DFT code", "energy_above_hull_meV_per_atom": 65, "magnetic_order": "antiferromagnetic"}, "notes_on_the_results": {"notes": ["The remaining notes are on the crystal's structure and ground state.", "The crystal lies 65 meV per atom above another structure of this formula, a measured one (COD 2002316) in space group Pbcn."]}, "run_times": {"this_property": ["Our DFT code, r²SCAN+U single point with Bader charges (18 atoms, 192 k-points, spin-polarised): 62 s on 16 vCPUs (AMD EPYC)."]}}